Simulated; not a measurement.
{"formula": "La4Pt6O19", "space_group": "I23", "property": "relaxed structure and formation energy", "method": {"name": "r²SCAN", "program": "our DFT code", "known_error": "On oxides and halides in our tests, it missed measured formation enthalpies by 0.07 eV per atom and volumes by 1% on average. Its competing phases and elements may have used any of our builds. Put on one zero, their energies agreed within 0.13 meV per atom in nine of ten, but about one magnetic run in fifty ended in another state."}, "notes": ["A learned potential took the relaxation's first steps, and DFT finished it. No distortion of lower symmetry was looked for, except any that an order of spins or orbitals brings, so the crystal may be unstable against one.", "The values with spin–orbit coupling rest on a further run, with no atom moved and the spins started along c. All the others leave it out. In our tests on six compounds, our DFT code and VASP differed by 0.01 eV per atom on average in the coupling's effect on the formation energy.", "The hull is built from a list of measured and predicted phases of these elements, in the same method. Most of those were relaxed by a learned potential and then loosely by DFT, which in a few left the potential's cell as it was.", "In our tests the cohesive energies of 22 transition metals missed by 0.4 eV per atom on average, and a compound carries its elements' errors in proportion.", "The states at the Fermi level are averaged over about 0.1 eV.", "A label such as O1 counts that element's sites, in the structure's order.", "The formation energy is relative to double hcp La, fcc Pt and O₂ molecules.", "Our list of phases has no other structure of this formula, so none was compared.", "Without a U, r²SCAN can turn an insulating oxide or halide with moments into a metal.", "r²SCAN can give a metal moments that are too large, or that the real one lacks, and can choose the wrong order."], "caution": "Some of these results are doubtful; see the notes after them.", "values": {"formation_energy_eV_per_atom": -1.779, "energy_above_hull_meV_per_atom": 0, "cohesive_energy_eV_per_atom": 5.36, "band_gap_eV": 0.0, "states_at_fermi_level_per_eV_per_atom": 0.33, "unenhanced_sommerfeld_coefficient_mJ_per_K2_per_mol_of_atoms": 0.77, "density_g_per_cm3": 9.05, "volume_Å3_per_atom": 12.84, "magnetic_order": "ferromagnetic", "kind_of_order_is_decided_in_this_method": false, "net_moment_μB_per_formula_unit": 2.0, "formation_energy_with_spin_orbit_eV_per_atom": -1.798, "band_gap_with_spin_orbit_eV": 0.0, "states_at_fermi_level_with_spin_orbit_per_eV_per_atom": 0.38, "dimensions_of_bonding": 3, "is_polar": false, "nearest_neighbours_Å": {"Pt–O": 1.97, "La–O": 2.5}, "neighbours": {"La": "10 O at 2.50 to 2.84 Å", "Pt": "6 O (4 at 1.97 and 2 at 2.03 Å) [PtO₆ octahedron, angles 81 to 109°]", "O1": "4 La at 2.50 Å", "O2": "2 Pt at 2.03 Å (90° apart) and 2 La at 2.63 Å", "O3": "2 Pt at 1.97 Å (120° apart) and 2 La at 2.57 and 2.84 Å"}, "shortest_distances_of_other_pairs_Å": {"Pt–Pt": 2.89, "La–Pt": 3.41}, "lowest_mixture_of_other_formulas": [{"formula": "La3Pt3O11", "space_group": "Pn-3", "share_of_atoms": 0.782, "formation_energy_eV_per_atom": -2.091, "structure_is_from": "the Materials Project"}, {"formula": "PtO2", "space_group": "Pnnm", "share_of_atoms": 0.207, "formation_energy_eV_per_atom": -0.625, "structure_is_from": "the Materials Project"}, {"formula": "O2", "space_group": "C2/m", "share_of_atoms": 0.011, "formation_energy_eV_per_atom": -0.028, "structure_is_from": "the Materials Project"}], "energy_above_that_mixture_meV_per_atom": -15}, "structure": {"cell": {"a": 9.064}, "sites": [["La", "8c", 0.1595, 0.1595, 0.1595], ["Pt", "12e", 0.1592, 0.5, 0], ["O", "2a", 0, 0, 0], ["O", "12d", 0.342, 0, 0], ["O", "24f", 0.0327, 0.2858, 0.6743]], "relaxed_in": "r²SCAN", "before_relaxation": {"source": "a calculated one from the Alexandria database", "space_group": "I23", "cell": {"a": 9.148}, "sites": [["La", "8c", 0.1589, 0.1589, 0.1589], ["Pt", "12e", 0.1592, 0.5, 0], ["O", "2a", 0, 0, 0], ["O", "12d", 0.3402, 0, 0], ["O", "24f", 0.0326, 0.2851, 0.6757]]}}, "notes_on_the_results": {"notes": ["A rougher run with slight opposed spins ended close enough in energy to parallel spins that those may not be the lowest, so the kind of order isn't decided.", "Through its 10 O, La shares faces with 3 Pt, edges with 3 La and 3 Pt, and corners with 6 La and 3 Pt. Through its 6 O, Pt shares faces with 2 La, edges with 2 La and 1 Pt, and corners with 2 La and 4 Pt (Pt–O–Pt 120°).", "The relaxed crystal is itself among the listed phases, one from Alexandria.", "Its Fermi level lies about 0.2 eV below a gap of about 2.0 eV, with 2 holes between them for every 29 atoms."]}, "run_times": {"relaxation_and_ground_state": ["The learned potential PET-MAD, first guess at the structure, which DFT may not use (29 atoms): 15 s on 4 vCPUs (Intel Xeon).", "Our DFT code, r²SCAN single point, 3 runs (29 atoms): from 11 s (3×3×3 k-mesh, spin-polarised) to 14 s (4×4×4 k-mesh, spin-polarised, light settings) on 4 vCPUs (AMD EPYC), summing to 39 s.", "Our DFT code, r²SCAN single point, 7 runs: from 16 s (29 atoms, 256 k-points) to 28 s (58 atoms, 32 k-points, spin-polarised, light settings) on 16 vCPUs (AMD EPYC), summing to 2.5 min.", "Our DFT code, r²SCAN relaxation (29 atoms, 5×5×5 k-mesh, spin-polarised, 5 steps): 30 s on 16 vCPUs (AMD EPYC).", "Our DFT code, r²SCAN single point with band energies, 2 runs (29 atoms, 256 k-points, spin-polarised): 38 s (bands at 16 k-points) and 41 s (bands at 43 k-points) on 16 vCPUs (AMD EPYC).", "Our DFT code, r²SCAN single point with density of states (29 atoms, 4×4×4 k-mesh, 8×8×8 k-mesh for the density of states, spin-polarised): 21 s on 16 vCPUs (AMD EPYC).", "Our DFT code, r²SCAN+SOC single point with density of states (29 atoms, 4×4×4 k-mesh, 8×8×8 k-mesh for the density of states): 2.6 min on 16 vCPUs (AMD EPYC).", "Together these used 2.0 vCPU-hours."]}}